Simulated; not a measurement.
{"formula": "BaIn2As2", "space_group": "P2/m", "property": "surface energy and band edges", "of": {"face": "(1 0 -1)", "termination": "In, with In at 0.72 Å and In at 1.01 Å beneath it as cut"}, "method": {"name": "r²SCAN+rVV10 on a slab, with HSE06 for the band edges that are marked so", "program": "dft", "known_error": "In our tests on ten faces, ionisation energies were on average 0.4 eV off in HSE06 and 0.8 in r²SCAN, and up to 1.1 and 1.7 too low (MgO), and seven faces' affinities 0.3 and 0.4 eV off on average, and up to 0.9 and 1.2; the surface energy is untested."}, "notes": ["The cut breaks 5.8 In–In (2.73 to 2.87 Å) and 2.9 In–As (2.74 Å) bonds per nm², for the two new faces together.", "The slab is bare and stoichiometric. A learned potential (PET-OMat) chose its cut and starting positions, from which r²SCAN+rVV10 relaxed it, with its middle held. A reconstruction may have been missed."], "caution": "The crystal's structure or ground state is in some doubt; see the notes after the results.", "structure": {"cell": {"a": 10.304, "b": 4.31, "c": 13.369, "beta": 95.61}, "sites": [["Ba", "1a", 0, 0, 0], ["Ba", "1g", 0.5, 0, 0.5], ["Ba", "2n", 0.1855, 0.5, 0.2859], ["In", "2m", 0.1157, 0, 0.569], ["In", "2m", 0.3936, 0, 0.0582], ["In", "2n", 0.2023, 0.5, 0.833], ["In", "2n", 0.4125, 0.5, 0.7231], ["As", "2m", 0.0558, 0, 0.7639], ["As", "2m", 0.4274, 0, 0.2611], ["As", "2n", 0.2333, 0.5, 0.0347], ["As", "2n", 0.2702, 0.5, 0.5376]], "relaxed_in": "r²SCAN+rVV10", "starting_structure": "a calculated one from the Open Quantum Materials Database", "slab": {"atoms": 60, "thickness_A": 25.6, "surface_cell": {"a": 4.31, "b": 16.06, "gamma": 90.0}}}, "values": {"surface_energy_J_per_m2": 0.97, "ionisation_energy_eV": 4.43, "electron_affinity_eV": 3.96, "ionisation_energy_hse06_eV": 4.45, "electron_affinity_hse06_eV": 3.75, "gap_at_face_eV": 0.47, "tensile_surface_stress_averaged_over_directions_N_per_m": 0.2, "outer_atoms_move_out_from_slab_middle_A": {"In": 0.17}}, "ground_state": {"method": "r²SCAN+rVV10", "program": "dft", "energy_above_hull_meV_per_atom": 0, "magnetic_order": "none"}, "notes_on_the_results": {"notes": ["Another cut of this face gives 0.88 J/m².", "The remaining notes are on the crystal's structure and ground state.", "In r²SCAN+rVV10, a gap as narrow as this crystal's is often half the real one, or less."]}, "run_times": {"this_property": ["The learned potential PET-OMat, first guess at the structure, which DFT may not use (20 atoms): 8 s on 4 vCPUs (AMD EPYC).", "The learned potential PET-OMat, screening and relaxations of candidate slabs, 3 runs (at most 128 atoms): from 50 s (1 face) to 12 min (14 faces) on 16 vCPUs, summing to 13 min.", "r²SCAN+rVV10 single point, 19 runs: from 14 s (20 atoms, 63 k-points) to 4.0 min (120 atoms, 8 k-points, cell with vacuum) on 16 vCPUs (AMD EPYC), summing to 19 min.", "r²SCAN+rVV10 single point, 2 runs (20 atoms, 8 k-points, cell with vacuum): 41 to 43 s each on 4 vCPUs (AMD EPYC).", "r²SCAN+rVV10 relaxation in a fixed cell, 10 runs (cell with vacuum): from 25 s (20 atoms, 18 k-points, 5 steps) to 3.2 min (120 atoms, 6 k-points, 5 steps) on 16 vCPUs (AMD EPYC), summing to 15 min.", "r²SCAN+rVV10 single point with band energies, 7 runs: from 8 s (20 atoms, 30 k-points, bands at 1 k-point) to 6.4 min (120 atoms, 9 k-points, bands at 14 k-points, cell with vacuum) on 16 vCPUs (AMD EPYC), summing to 19 min.", "HSE06 single point with band energies (20 atoms, 30 k-points, bands at 3 k-points): 54 s on 32 vCPUs (AMD EPYC).", "HSE06 single point, 5 runs (cell with vacuum): from 71 s (20 atoms, 8 k-points) to 10 min (80 atoms, 4 k-points) on 16 vCPUs (AMD EPYC), summing to 18 min.", "Together these used 23 vCPU-hours.", "These runs were for 5 cuts of its faces together."]}}